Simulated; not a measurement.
{"formula": "Pu2Pt2In", "space_group": "P4/mbm", "property": "surface energy and work function", "of": {"face": "(1 1 0)", "termination": "half a plane of In, with Pu at 0.83 Å beneath it as cut"}, "method": {"name": "r²SCAN on a slab", "program": "dft", "known_error": "In our r²SCAN tests on four faces of Fe and Ni, work functions were 0.25 to 1.0 eV too low, and Fe's mean surface energy matched measurement; other magnets' are untested."}, "notes": ["The slab was started in the crystal's magnetic order, and no other was tried at the face.", "Its f electrons can settle in other orbitals than the crystal's, which isn't checked directly. In our tests that moved a metal's surface energy by about 0.1 J/m², and made an oxide's far too high.", "The surface stress is rough: in our test on one face of a metal, it went from 0.8 to 1.9 N/m with the mesh and the thickness.", "The moments are sizes, for each element's outermost atoms, however deep those lie. Each is within a sphere whose radius is about 0.4 of its atom's shortest bond, so a change in that bond at the face changes the value by that alone.", "The cut leaves half of one plane on each side, and a face that ends in a whole plane can have very different values.", "The cut breaks 19.2 Pu–In (3.43 to 3.44 Å), 9.6 Pt–In (3.02 to 3.03 Å) and 9.6 Pu–Pt (2.87 Å) bonds per nm², for the two new faces together.", "The slab is bare and stoichiometric. A learned potential (PET-OMat) chose its cut and starting positions, from which r²SCAN relaxed it. A reconstruction may have been missed, and no other thickness was tried.", "The values leave out spin–orbit coupling.", "The remaining notes are on the crystal's structure and ground state.", "A partly filled 5f shell has several states in r²SCAN, and a calculation can end in one that is up to 0.1 eV per atom above the lowest, with another gap and another ranking of the magnetic orders. In our tests, r²SCAN's volumes for metals with moments on plutonium ran from 6% too small to 10% too large.", "The ground state's moments on plutonium are the spins alone, without the orbital moments that spin–orbit coupling brings. The real moments on plutonium, and their order, may be quite different, and in many such metals they vanish.", "DFT can miss strong correlation in the 5f bands of plutonium, so the real states at the Fermi level may be quite different.", "r²SCAN can give a metal moments that are too large, or that the real one lacks, and can choose the wrong order."], "caution": "The crystal's structure or ground state is in some doubt; see the notes after the results.", "values": {"surface_energy_J_per_m2": 1.33, "work_function_eV": 3.74, "tensile_surface_stress_averaged_over_directions_N_per_m": 0.6, "outer_atoms_move_out_from_slab_middle_A": {"In": -0.1}, "moment_within_spheres_of_topmost_atoms_μB": {"Pu": 5.11}, "their_moment_within_spheres_in_the_crystal_μB": {"Pu": 4.8}}, "structure": {"cell": {"a": 7.718, "c": 3.827}, "sites": [["Pu", "4g", 0.1737, 0.6737, 0], ["Pt", "4h", 0.3697, 0.8697, 0.5], ["In", "2b", 0, 0, 0.5]], "relaxed_in": "r²SCAN", "starting_structure": "a calculated one from the Materials Project", "slab": {"atoms": 40, "thickness_A": 10.9, "surface_cell": {"a": 7.65, "b": 10.91, "gamma": 90.0}}}, "ground_state": {"method": "r²SCAN", "program": "dft", "energy_above_hull_meV_per_atom": 1, "magnetic_order": "antiferromagnetic"}, "notes_on_the_results": {"notes": ["Another cut of this face gives 1.3 J/m², as the mean of its two sides.", "Another cut of this face gives 1.24 J/m², as the mean of its two sides.", "The remaining notes are on the crystal's structure and ground state.", "In its magnetic order, a distortion strains the crystal by up to 0.5% and shifts atoms by up to 0.02 Å, which is averaged out in the structure that is given.", "Spin–orbit coupling takes the ground state's density of states at the Fermi level from 1.02 to 1.67 per eV per atom. So large a change may come from a sharp peak, and is then unreliable."]}, "run_times": {"this_property": ["The learned potential PET-OMat, first guess at the structure, which DFT may not use (20 atoms): 10 s on 4 vCPUs (Intel Xeon).", "The learned potential PET-OMat, screening and relaxations of candidate slabs, 3 runs (at most 96 atoms): from 41 s (1 face) to 3.1 min (9 faces) on 16 vCPUs, summing to 5.3 min.", "r²SCAN relaxation in a fixed cell (40 atoms, 20 k-points, spin-polarised, cell with vacuum, 6 steps): 3.3 h on 16 vCPUs (Intel Xeon).", "r²SCAN relaxation in a fixed cell, 4 runs (spin-polarised, cell with vacuum): from 61 min (80 atoms, 15 k-points, 5 steps) to 3.8 h (40 atoms, 20 k-points, 4 steps) on 32 vCPUs, summing to 11 h.", "r²SCAN single point, 3 runs (spin-polarised): from 13 min (20 atoms, 480 k-points) to 1.9 h (40 atoms, 40 k-points, cell with vacuum) on 16 vCPUs (Intel Xeon), summing to 2.3 h.", "r²SCAN single point, 3 runs (40 atoms, 40 k-points, spin-polarised, cell with vacuum): 1.9 to 2.5 h each on 32 vCPUs (Intel Xeon), summing to 6.5 h.", "r²SCAN relaxation in a fixed cell, with its SCF unconverged, 4 runs (40 atoms, spin-polarised, cell with vacuum): from 59 min (20 k-points) to 2.6 h (20 k-points, 3 steps) on 16 vCPUs (Intel Xeon), summing to 5.7 h.", "r²SCAN relaxation in a fixed cell, unfinished (40 atoms, 25 k-points, spin-polarised, cell with vacuum): 5.0 h on 32 vCPUs (Intel Xeon).", "r²SCAN single point, with its SCF unconverged, 2 runs (80 atoms, 32 k-points, spin-polarised, cell with vacuum): 84 min to 2.9 h each on 32 vCPUs (Intel Xeon).", "r²SCAN single point, with its SCF unconverged, 3 runs (40 atoms, 40 k-points, spin-polarised, cell with vacuum): 87 min to 3.0 h each on 16 vCPUs (Intel Xeon), summing to 6.4 h.", "r²SCAN single point, out of memory (80 atoms, 32 k-points, spin-polarised, cell with vacuum): 4 s on 32 vCPUs (Intel Xeon).", "Together these used 1153 vCPU-hours.", "These runs were for 6 cuts of its faces together."]}}